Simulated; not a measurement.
{"material": "amorphous SiO₂/largely crystalline HfO₂ with an oxide layer of 75% V and 25% Sn", "family": "dipole layers between amorphous silica and largely crystalline hafnia", "design": {"dopant": "Sn", "codopant": "V", "share": 75}, "added_cations_1e14_per_cm2": {"Sn": 1.81, "V": 5.44}, "method": "Learned potentials made this structure. NEP89 quenched the two films, and PET-MAD relaxed them, and then, with every mass set to 25 u, melted the middle of the stack at 5000 K, held it at 3200 K for 4.5 ps, cooled it to 1400 K in 9 ps and then to 100 K, and relaxed it. r²SCAN at 500 eV (PAW, Γ point, dipole correction) then relaxed it for up to 12 steps, towards 0.12 eV/Å. Atoms tagged 0 stayed where the potentials put them, and those tagged 2 moved as one body. The undoped stacks' and crystalline oxides' values were calculated beforehand in the DFT code, with the same PAW files. A threshold shift is the vacuum step of a blank, which is the same stack with a layer of HfO₂, less this stack's.", "check_against_measurements": "This method missed its check: for six elements, differences between mean shifts were 0.32 V off, where 0.25 was allowed and predicting no change gives 0.44. That supports a large change's direction, and not its size. The other quantities are unchecked. No measured shift was compared for Sn. No measured shift was compared for V.", "limits": "There is no silicon channel, gate metal or fixed charge, and the layer was put at the interface by hand. The potentials have no explicit long-range electrostatics. PET-MAD's energies favour large dipoles more than r²SCAN's do, so it probably exaggerates differences between layers. The slab's free faces can set its gap. The melt's height is fixed by an assumed volume for each oxide, which the added thickness mostly repeats.", "note": "This is one small glass. Its step scatters from glass to glass by 0.6 to 1.2 V, depending on the layer, so only the mean of many is a prediction. A state's shares are as the DFT code divides it among the atoms, and another division would give other shares.", "zero_of_the_shifts": "The blank only adds HfO₂ to HfO₂, which should shift nothing, yet its vacuum step lies 0.26 ± 0.05 V from that of the stack with no layer, for an unknown cause. So the zero of these shifts is unsure by about that much, and those from the blank were mostly more negative than the measured ones. This layer's mean shift is negative from the blank and positive from the stack with no layer, so the calculation doesn't show which way it moves a threshold.", "threshold_shift_of_all_cells_V": {"mean": -0.144, "standard_error": 0.078, "cells": 119, "mean_from_the_stack_with_no_layer": 0.134}, "r2SCAN": {"vacuum_step_hafnia_less_silica_eV": -0.701, "slab_gap_eV": 2.078, "highest_filled_state_shares": {"Si": 0.0, "O": 0.93, "Hf": 0.05, "Sn": 0.0, "V": 0.02}, "lowest_empty_state_shares": {"Si": 0.01, "O": 0.25, "Hf": 0.01, "Sn": 0.0, "V": 0.73}, "threshold_shift_V": -0.54, "largest_force_left_eV_per_angstrom": 0.08, "dopants": {"Sn": {"effective_coordination_number": 4.93, "oxygen_bond_angstrom": 2.007, "share_of_its_oxygens_on_Si": 0.3, "share_of_its_oxygens_on_Hf": 0.7}, "V": {"effective_coordination_number": 3.73, "oxygen_bond_angstrom": 1.697, "share_of_its_oxygens_on_Si": 0.29, "share_of_its_oxygens_on_Hf": 0.43}}, "Si_O_Si_bridges": 43, "oxygens_on_one_Si": 10, "O_O_bonds": 0}, "structure_from_the_learned_potentials": {"cell_angstrom": [10.5, 10.5, 30.0], "elements": "Si Si O O O O Si Si O Si Si Si O O Si O O O O O Si Si Si O Si Si O O Si Si O Si O O O O O Si Si O O O O O O O O O O O Si O Si O O O Si O O O Si O O O O O O O O Si Si O O O O O Hf Hf Hf O O O Hf O O O O O Hf O Hf O Hf O O O O Hf O O Hf O Hf Hf Hf O O Hf Hf O Hf O O O O O Hf O O O O O Hf Hf Hf O Hf O Hf O O O O O O Hf O O O O O Hf O Hf O O Sn O Sn O V O O V O O O O O O O O O O V O O V V O V", "tags": "111011101000100000101010100111110001000011100110010010100101111001100101112111111212122221212121122212221112112222121112212121122211112222221121111111111111111111111111111", "positions_angstrom": [[1.077, 9.811, 12.413], [7.978, 1.176, 9.36], [2.023, 5.719, 9.732], [2.651, 1.291, 7.38], [3.804, 7.713, 13.931], [10.167, 0.037, 12.667], [4.299, 7.534, 12.364], [8.625, 1.405, 6.271], [7.77, 9.109, 13.002], [2.862, 2.906, 7.311], [1.826, 6.92, 8.664], [10.411, 3.842, 6.221], [5.243, 3.919, 13.073], [6.499, 3.457, 7.544], [7.624, 4.631, 7.588], [4.256, 3.054, 6.389], [7.015, 5.874, 6.764], [8.949, 10.359, 5.848], [5.894, 7.544, 12.308], [7.37, 8.236, 5.722], [9.231, 1.286, 12.204], [3.783, 0.12, 7.418], [2.396, 4.176, 10.082], [3.461, 9.398, 6.387], [7.429, 7.87, 11.986], [7.291, 8.768, 8.929], [8.755, 1.414, 7.914], [6.777, 8.071, 15.209], [8.778, 5.091, 12.723], [7.217, 4.006, 10.296], [7.788, 1.503, 12.968], [4.675, 4.626, 11.749], [2.096, 7.242, 5.517], [6.136, 8.044, 8.039], [7.091, 1.838, 5.785], [0.663, 5.463, 18.678], [9.135, 4.276, 7.134], [0.604, 6.722, 6.005], [6.324, 7.329, 6.575], [3.176, 3.6, 8.769], [1.993, 3.44, 13.513], [10.149, 2.513, 12.662], [7.065, 2.449, 9.85], [7.843, 4.937, 9.152], [9.776, 2.42, 5.639], [7.572, 8.149, 10.397], [1.687, 8.318, 9.435], [1.421, 3.504, 6.804], [3.222, 7.095, 7.84], [8.163, 4.064, 11.598], [3.409, 7.758, 6.362], [8.639, 8.682, 7.97], [6.95, 9.493, 14.374], [4.869, 7.239, 5.853], [3.738, 8.57, 11.229], [10.0, 7.893, 5.74], [8.78, 8.806, 6.321], [1.777, 10.226, 10.984], [7.026, 10.352, 9.176], [5.837, 4.753, 10.649], [0.778, 3.641, 12.472], [8.396, 8.411, 17.311], [1.09, 3.588, 10.845], [5.224, 0.85, 7.193], [3.758, 9.966, 8.879], [10.396, 5.027, 12.726], [3.512, 3.737, 11.152], [0.204, 5.249, 5.384], [0.657, 6.54, 7.622], [2.804, 9.312, 10.088], [5.748, 2.313, 6.672], [9.022, 1.027, 10.6], [1.173, 8.021, 18.957], [6.296, 2.566, 20.927], [7.986, 2.549, 24.61], [5.571, 2.611, 15.261], [3.625, 2.964, 14.714], [4.697, 4.348, 20.466], [4.924, 7.826, 20.466], [9.067, 2.229, 20.217], [1.193, 0.642, 18.951], [2.736, 6.054, 24.604], [10.402, 7.842, 20.479], [10.427, 2.552, 24.553], [7.543, 5.942, 17.056], [7.988, 6.048, 24.605], [2.729, 9.553, 24.608], [10.381, 7.805, 22.597], [9.132, 7.801, 24.183], [0.049, 4.347, 15.989], [6.545, 9.549, 23.083], [1.161, 2.613, 20.803], [9.133, 0.798, 24.185], [0.772, 6.046, 21.025], [7.658, 4.296, 22.794], [6.381, 9.471, 20.91], [6.274, 7.798, 18.907], [3.879, 0.8, 24.183], [5.131, 0.799, 22.599], [7.66, 0.797, 22.797], [2.479, 2.358, 19.028], [5.132, 7.798, 22.596], [3.879, 7.802, 24.18], [3.882, 4.301, 24.185], [10.384, 0.809, 20.467], [3.675, 8.045, 18.85], [9.179, 9.684, 20.451], [1.296, 6.054, 23.077], [7.647, 9.355, 19.213], [0.482, 3.04, 18.374], [6.546, 6.048, 23.082], [7.659, 7.8, 22.795], [5.131, 4.3, 22.6], [10.383, 0.8, 22.598], [1.153, 9.552, 20.998], [10.428, 6.053, 24.55], [2.447, 6.279, 18.741], [6.616, 0.73, 19.086], [3.85, 9.609, 20.855], [2.409, 7.805, 22.789], [2.411, 0.804, 22.792], [10.163, 1.594, 15.97], [6.545, 2.546, 23.083], [7.422, 2.705, 19.217], [1.293, 9.554, 23.078], [8.554, 4.521, 19.549], [5.059, 0.78, 20.455], [10.423, 9.554, 24.553], [1.296, 2.553, 23.08], [2.734, 2.553, 24.609], [3.176, 4.285, 18.916], [2.948, 6.725, 16.76], [3.815, 2.484, 20.6], [2.369, 2.895, 16.512], [5.17, 9.549, 24.551], [9.133, 4.298, 24.181], [5.176, 2.549, 24.557], [5.178, 6.053, 24.556], [7.981, 9.55, 24.616], [2.41, 4.302, 22.794], [3.678, 6.144, 20.5], [10.468, 4.294, 20.111], [10.382, 4.299, 22.595], [2.493, 9.584, 19.368], [3.495, 0.9, 15.453], [7.848, 2.382, 17.145], [7.284, 6.007, 19.116], [8.078, 4.541, 14.088], [6.855, 3.011, 13.888], [1.551, 6.2, 14.496], [0.428, 7.559, 14.354], [2.264, 10.071, 13.483], [3.725, 0.721, 18.821], [8.654, 1.013, 16.584], [6.226, 6.04, 20.916], [0.662, 8.232, 12.716], [7.752, 0.034, 15.364], [3.999, 1.576, 13.116], [3.901, 5.016, 15.034], [8.949, 0.191, 17.997], [9.352, 7.06, 15.007], [0.952, 8.632, 15.379], [3.901, 6.024, 11.996], [8.353, 6.604, 12.349], [3.146, 6.474, 15.115], [5.456, 9.966, 14.005], [6.05, 4.301, 18.937], [0.623, 3.027, 16.63], [8.035, 7.3, 16.174], [8.652, 7.357, 19.735], [3.816, 0.202, 14.006]]}, "structure_after_r2SCAN": {"cell_angstrom": [10.5, 10.5, 30.0], "elements": "Si Si O O O O Si Si O Si Si Si O O Si O O O O O Si Si Si O Si Si O O Si Si O Si O O O O O Si Si O O O O O O O O O O O Si O Si O O O Si O O O Si O O O O O O O O Si Si O O O O O Hf Hf Hf O O O Hf O O O O O Hf O Hf O Hf O O O O Hf O O Hf O Hf Hf Hf O O Hf Hf O Hf O O O O O Hf O O O O O Hf Hf Hf O Hf O Hf O O O O O O Hf O O O O O Hf O Hf O O Sn O Sn O V O O V O O O O O O O O O O V O O V V O V", "tags": "111011101000100000101010100111110001000011100110010010100101111001100101112111111212122221212121122212221112112222121112212121122211112222221121111111111111111111111111111", "positions_angstrom": [[1.144, 9.852, 12.346], [7.994, 1.167, 9.359], [2.035, 5.728, 9.736], [2.651, 1.291, 7.38], [3.912, 7.836, 13.868], [10.235, 0.059, 12.643], [4.369, 7.572, 12.312], [8.625, 1.405, 6.271], [7.864, 9.174, 12.862], [2.862, 2.906, 7.311], [1.826, 6.92, 8.664], [10.411, 3.842, 6.221], [5.341, 3.898, 13.009], [6.499, 3.457, 7.544], [7.624, 4.631, 7.588], [4.256, 3.054, 6.389], [7.015, 5.874, 6.764], [8.949, 10.359, 5.848], [5.958, 7.598, 12.234], [7.37, 8.236, 5.722], [9.284, 1.288, 12.164], [3.783, 0.12, 7.418], [2.412, 4.186, 10.079], [3.461, 9.398, 6.387], [7.496, 7.889, 11.93], [7.291, 8.768, 8.929], [8.755, 1.414, 7.914], [6.919, 8.181, 15.071], [8.83, 5.116, 12.691], [7.229, 4.002, 10.292], [7.83, 1.522, 12.894], [4.721, 4.642, 11.729], [2.096, 7.242, 5.517], [6.136, 8.044, 8.039], [7.091, 1.838, 5.785], [0.848, 5.608, 18.352], [9.135, 4.276, 7.134], [0.604, 6.722, 6.005], [6.324, 7.329, 6.575], [3.176, 3.6, 8.769], [2.032, 3.443, 13.497], [10.171, 2.534, 12.633], [7.094, 2.443, 9.853], [7.843, 4.937, 9.152], [9.776, 2.42, 5.639], [7.639, 8.118, 10.344], [1.679, 8.323, 9.423], [1.421, 3.504, 6.804], [3.222, 7.095, 7.84], [8.168, 4.077, 11.597], [3.409, 7.758, 6.362], [8.639, 8.682, 7.97], [7.073, 9.598, 14.24], [4.869, 7.239, 5.853], [3.752, 8.562, 11.176], [10.0, 7.893, 5.74], [8.78, 8.806, 6.321], [1.819, 10.29, 10.916], [7.026, 10.352, 9.176], [5.846, 4.76, 10.598], [0.817, 3.646, 12.456], [8.708, 8.53, 17.032], [1.121, 3.568, 10.829], [5.224, 0.85, 7.193], [3.758, 9.966, 8.879], [10.446, 5.044, 12.664], [3.53, 3.779, 11.157], [0.204, 5.249, 5.384], [0.657, 6.54, 7.622], [2.806, 9.314, 10.06], [5.748, 2.313, 6.672], [9.073, 1.011, 10.563], [1.403, 8.244, 18.628], [6.6, 2.757, 20.598], [8.321, 2.758, 24.271], [5.664, 2.62, 15.209], [3.756, 3.006, 14.625], [4.98, 4.529, 20.161], [5.207, 8.014, 20.148], [9.348, 2.423, 19.913], [1.481, 0.838, 18.607], [3.072, 6.262, 24.264], [10.676, 8.071, 20.161], [10.763, 2.76, 24.214], [7.769, 6.052, 16.808], [8.323, 6.256, 24.266], [3.065, 9.761, 24.268], [10.717, 8.013, 22.257], [9.468, 8.009, 23.843], [0.239, 4.442, 15.742], [6.881, 9.757, 22.743], [1.456, 2.798, 20.472], [9.469, 1.006, 23.846], [1.196, 6.273, 20.629], [7.994, 4.504, 22.454], [6.688, 9.669, 20.584], [6.554, 7.991, 18.585], [4.215, 1.009, 23.844], [5.467, 1.008, 22.259], [7.996, 1.005, 22.457], [2.764, 2.544, 18.684], [5.468, 8.007, 22.257], [4.215, 8.01, 23.84], [4.218, 4.51, 23.845], [10.683, 1.011, 20.13], [3.916, 8.174, 18.571], [9.482, 9.872, 20.144], [1.632, 6.262, 22.737], [7.937, 9.535, 18.918], [0.649, 3.179, 18.089], [6.881, 6.256, 22.742], [7.995, 8.009, 22.455], [5.467, 4.508, 22.26], [10.719, 1.009, 22.258], [1.47, 9.768, 20.657], [10.764, 6.261, 24.211], [2.613, 6.447, 18.639], [6.902, 0.92, 18.753], [4.154, 9.808, 20.505], [2.745, 8.013, 22.449], [2.746, 1.012, 22.452], [10.431, 1.67, 15.664], [6.88, 2.755, 22.744], [7.705, 2.893, 18.901], [1.629, 9.762, 22.738], [8.813, 4.703, 19.268], [5.353, 0.974, 20.116], [10.759, 9.762, 24.213], [1.632, 2.761, 22.74], [3.07, 2.761, 24.269], [3.401, 4.498, 18.689], [3.062, 6.827, 16.594], [4.117, 2.658, 20.256], [2.607, 3.009, 16.409], [5.506, 9.757, 24.211], [9.468, 4.506, 23.841], [5.512, 2.757, 24.217], [5.514, 6.261, 24.217], [8.317, 9.758, 24.276], [2.746, 4.511, 22.454], [3.991, 6.33, 20.287], [10.724, 4.463, 19.815], [10.718, 4.507, 22.255], [2.788, 9.776, 19.018], [3.575, 0.922, 15.365], [8.137, 2.532, 16.803], [7.562, 6.193, 18.837], [8.155, 4.573, 14.069], [6.966, 3.033, 13.864], [1.731, 6.206, 14.31], [0.575, 7.534, 14.159], [2.332, 10.12, 13.406], [4.02, 0.911, 18.477], [8.923, 1.127, 16.307], [6.529, 6.235, 20.598], [0.787, 8.252, 12.542], [7.935, 0.123, 15.191], [4.059, 1.613, 13.029], [4.065, 5.06, 14.936], [9.252, 0.362, 17.744], [9.477, 7.052, 14.732], [1.031, 8.62, 15.202], [3.976, 6.042, 12.027], [8.395, 6.613, 12.293], [3.293, 6.52, 14.989], [5.583, 10.087, 13.903], [6.318, 4.474, 18.627], [0.818, 3.125, 16.375], [8.241, 7.412, 15.94], [8.92, 7.541, 19.467], [3.901, 0.231, 13.917]]}, "run_times": ["melt and quench of 2 cells with the learned potential PET-MAD, 64 runs (171 atoms): 2,137 to 6,844 s each on 4 vCPUs (AMD EPYC, Intel Xeon).", "r²SCAN relaxation, 128 runs (171 atoms): 112 to 1,856 s each on 16 vCPUs (AMD EPYC, Intel Xeon).", "HSE06 single point, 4 runs (171 atoms): 634 to 1,281 s each on 16 vCPUs (AMD EPYC, Intel Xeon)."]}